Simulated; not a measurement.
{"formula": "Na4Hf2Ge3O12", "space_group": "R-3c", "property": "elastic stiffness", "method": {"name": "r²SCAN, from the stresses under strains of about 1% with the atoms relaxed, at 0 K", "program": "dft", "known_error": "In our tests of r²SCAN on semiconductors and insulators without moments, the bulk modulus was typically 6% from the measured one (167 crystals), and the shear modulus 4%, mostly too high (57)."}, "notes": ["The constants are the independent ones, in Voigt's notation, with x along a and y in the plane of a and b.", "The first three moduli are a polycrystal's, as Hill's means of Reuss's and Voigt's bounds, and they give the sound speeds and the Debye temperature. The hydrostatic bulk modulus is a single crystal's, in the limit of zero pressure. The minimum conductivity is Cahill's estimate of what vibrations alone would carry in the same solid fully disordered, at high temperature, and isn't the crystal's.", "An elastically stable crystal can still have unstable vibrations.", "The values leave out spin–orbit coupling.", "The remaining notes are on the crystal's structure and ground state.", "The gap in r²SCAN is typically 20 to 30% too narrow, by our tests."], "structure": {"cell": {"a": 9.455, "c": 22.271}, "sites": [["Na", "6b", 0, 0, 0], ["Na", "18e", 0.3788, 0, 0.25], ["Hf", "12c", 0, 0, 0.1435], ["Ge", "18e", 0.7054, 0, 0.25], ["O", "36f", 0.019, 0.1784, 0.4188], ["O", "36f", 0.0162, 0.1965, 0.6863]], "relaxed_in": "r²SCAN", "starting_structure": "a measured one from the Crystallography Open Database"}, "values": {"bulk_modulus_GPa": 98.7, "shear_modulus_GPa": 54.5, "young_modulus_GPa": 138, "poisson_ratio": 0.27, "elastically_stable": true, "elastic_constants_GPa": {"C11": 203, "C12": 82.7, "C13": 60.1, "C33": 118, "C44": 55.4, "C14": -5.9}, "density_g_per_cm3": 4.96, "hydrostatic_bulk_modulus_GPa": 94.0, "bulk_modulus_bounds_GPa": [94.0, 103], "shear_modulus_bounds_GPa": [53.5, 55.6], "universal_anisotropy_index": 0.3, "bulk_over_shear_modulus": 1.81, "young_moduli_along_x_y_z_GPa": [156, 156, 92.4], "linear_compressibilities_along_x_y_z_per_TPa": [2.18, 2.18, 6.27], "longitudinal_sound_speed_km_per_s": 5.88, "transverse_sound_speed_km_per_s": 3.32, "mean_sound_speed_km_per_s": 3.69, "debye_temperature_K": 459, "minimum_lattice_thermal_conductivity_W_per_m_K": 1.2}, "ground_state": {"method": "r²SCAN", "program": "dft", "energy_above_hull_meV_per_atom": 9, "magnetic_order": "none"}, "run_times": {"this_property": ["r²SCAN relaxation in a fixed cell for the elastic constants, 5 runs (42 atoms, 50 k-points): from 27 s (4 steps) to 96 s (6 steps) on 16 vCPUs, summing to 4.5 min."]}}